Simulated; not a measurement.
{"formula": "Pb2ZrTiO6", "space_group": "R3", "property": "relaxed structure and formation energy", "method": {"name": "r²SCAN", "program": "dft", "known_error": "On oxides and halides in our tests, it missed measured formation enthalpies by 0.07 eV per atom and volumes by 1% on average. Its competing phases and elements may have used any of our builds. Put on one zero, their energies agreed within 0.13 meV per atom in nine of ten, but about one magnetic run in fifty ended in another state."}, "notes": ["The values with spin–orbit coupling rest on a further run, with no atom moved. All the others leave it out. In our tests on four compounds of Pb, formation energies lay 0.12 eV per atom below measured enthalpies on average without the coupling, and 0.03 below with it.", "The hull is built from a list of measured and predicted phases of these elements, in the same method. Most of those were relaxed by a learned potential and then loosely by DFT, which in a few left the potential's cell as it was.", "In our tests the cohesive energies of 22 transition metals missed by 0.4 eV per atom on average, and a compound carries its elements' errors in proportion.", "Without spin–orbit coupling, which lowers free atoms of Tl, Pb, Bi and Po, the cohesive energy is too high.", "A label such as Pb1 counts that element's sites, in the structure's order.", "The formation energy is relative to fcc Pb, ω-Zr (lower in r²SCAN than its usual form), ω-Ti (lower in r²SCAN than its usual form) and O₂ molecules.", "In a wide-gap oxide of Ti, V, Nb, Ta, Mo or W, the gap in r²SCAN is typically 0 to 15% below the measured edge of absorption, by our tests.", "With spin–orbit coupling a gap in r²SCAN is usually too narrow, so it needn't be nearer the real one than the gap without."], "caution": "Some of these results are doubtful; see the notes after them.", "structure": {"cell": {"a": 11.489, "c": 14.283}, "sites": [["Pb", "3a", 0, 0, 0], ["Pb", "3a", 0, 0, 0.4888], ["Pb", "9b", 0.0087, 0.5078, 0.9918], ["Pb", "9b", 0.1698, 0.3414, 0.8315], ["Zr", "3a", 0, 0, 0.7219], ["Zr", "9b", 0.1678, 0.3362, 0.5589], ["Ti", "3a", 0, 0, 0.2319], ["Ti", "9b", 0.0055, 0.5021, 0.7296], ["O", "9b", 0.0007, 0.7411, 0.4532], ["O", "9b", 0.0092, 0.2655, 0.9656], ["O", "9b", 0.0145, 0.7642, 0.9597], ["O", "9b", 0.0551, 0.8973, 0.6224], ["O", "9b", 0.0784, 0.1643, 0.1261], ["O", "9b", 0.0984, 0.4255, 0.1273], ["O", "9b", 0.164, 0.0874, 0.2912], ["O", "9b", 0.1784, 0.0735, 0.7905]], "relaxed_in": "r²SCAN", "before_relaxation": {"source": "a calculated one from the Open Quantum Materials Database", "space_group": "R3", "cell": {"a": 11.496, "c": 14.18}, "sites": [["Pb", "3a", 0, 0, 0], ["Pb", "3a", 0, 0, 0.487], ["Pb", "9b", 0.0094, 0.5041, 0.9897], ["Pb", "9b", 0.171, 0.3436, 0.8294], ["Zr", "3a", 0, 0, 0.7252], ["Zr", "9b", 0.168, 0.336, 0.5622], ["Ti", "3a", 0, 0, 0.2362], ["Ti", "9b", 0.0055, 0.5032, 0.7325], ["O", "9b", 0.0039, 0.7315, 0.4568], ["O", "9b", 0.005, 0.2711, 0.9752], ["O", "9b", 0.0164, 0.7762, 0.9632], ["O", "9b", 0.0418, 0.8841, 0.627], ["O", "9b", 0.0748, 0.164, 0.1335], ["O", "9b", 0.1086, 0.4317, 0.1369], ["O", "9b", 0.1652, 0.0922, 0.2991], ["O", "9b", 0.177, 0.0573, 0.7955]]}}, "values": {"formation_energy_eV_per_atom": -2.613, "energy_above_hull_meV_per_atom": 32, "cohesive_energy_eV_per_atom": 5.92, "band_gap_eV": 3.1, "gap_is_direct": true, "least_direct_gap_eV": 3.1, "density_g_per_cm3": 7.93, "volume_Å3_per_atom": 13.6, "magnetic_order": "none", "formation_energy_with_spin_orbit_eV_per_atom": -2.549, "band_gap_with_spin_orbit_eV": 2.98, "least_direct_gap_with_spin_orbit_eV": 2.98, "dimensions_of_bonding": 3, "is_polar": true, "nearest_neighbours_Å": {"Ti–O": 1.84, "Zr–O": 2.01, "Pb–O": 2.41}, "neighbours": {"Pb1": "6 O (3 at 2.43 and 3 at 2.85 Å) [3 more O at 3.04 Å]", "Pb2": "6 O (3 at 2.49 and 3 at 2.77 Å) [3 more O at 3.02 Å]", "Pb3": "8 O at 2.42 to 2.95 Å [3 more O at 3.26 to 3.29 Å]", "Pb4": "7 O (3 at 2.41 to 2.49 and 4 at 2.81 to 2.90 Å) [1 more O at 3.05 Å]", "Zr1": "6 O (3 at 2.04 and 3 at 2.14 Å) [ZrO₆ octahedron, angles 81 to 99°]", "Zr2": "6 O at 2.01 to 2.25 Å [ZrO₆ octahedron, uneven bonds, angles 81 to 101°]", "Ti1": "6 O (3 at 1.84 and 3 at 2.23 Å) [TiO₆ octahedron, uneven bonds, angles 79 to 100°]", "Ti2": "6 O at 1.86 to 2.30 Å [TiO₆ octahedron, uneven bonds, angles 79 to 102°]", "O1 and O2": "1 Ti at 1.88 to 2.08 Å, 1 Zr at 2.03 to 2.25 Å and 2 Pb (1 at 2.42 to 2.49 and 1 at 2.81 to 2.85 Å)", "O3": "1 Zr at 2.03 Å, 1 Ti at 2.10 Å (Zr–O–Ti 163°) and 3 Pb (1 at 2.41, 1 at 2.85 and 1 at 2.95 Å)", "O4": "2 Zr at 2.01 and 2.14 Å (159° apart) and 2 Pb at 2.49 and 2.71 Å", "O5 and O7": "2 Ti (1 at 1.84 to 1.86 and 1 at 2.23 to 2.30 Å) and 3 Pb (1 at 2.42 to 2.43 and 2 at 2.76 to 2.92 Å)", "O6": "1 Ti at 1.87 Å, 1 Zr at 2.24 Å (Ti–O–Zr 166°) and 2 Pb at 2.58 and 2.77 Å", "O8": "2 Zr at 2.04 and 2.10 Å (162° apart) and 2 Pb at 2.50 and 2.82 Å"}, "shortest_distances_of_other_pairs_Å": {"Pb–Ti": 3.31, "Pb–Zr": 3.33, "Pb–Pb": 3.94}, "lowest_mixture_of_other_formulas": [{"formula": "PbTiO3", "space_group": "P4mm", "share_of_atoms": 0.5, "formation_energy_eV_per_atom": -2.544, "structure_is_from": "the Materials Project"}, {"formula": "ZrO2", "space_group": "P2_1/c", "share_of_atoms": 0.3, "formation_energy_eV_per_atom": -3.742, "structure_is_from": "the Materials Project"}, {"formula": "PbO", "space_group": "P4/nmm", "share_of_atoms": 0.2, "formation_energy_eV_per_atom": -1.248, "structure_is_from": "the Materials Project"}], "energy_above_that_mixture_meV_per_atom": 32}, "notes_on_the_results": {"notes": ["DFT reaches this structure both by itself and after a learned potential has taken the relaxation's first steps. No distortion of lower symmetry was looked for, except any that an order of spins or orbitals brings, so the crystal may be unstable against one.", "Through its 6 to 8 O, each Pb shares faces with 0 to 1 Zr and 0 to 2 Ti, edges with 0 to 3 Pb, 0 to 3 Zr and 0 to 3 Ti, and corners with 5 to 7 Pb, 0 to 3 Zr and 0 to 3 Ti. Through its 6 O, Zr1 shares a face with 1 Pb, edges with 3 Pb, and corners with 3 Pb and 6 Zr (Zr–O–Zr 159 to 162°). Through its 6 O, Zr2 shares a face with 1 Pb, edges with 4 Pb, and corners with 2 Pb, 2 Zr (Zr–O–Zr 159 to 162°) and 4 Ti. Through its 6 O, Ti1 shares faces with 4 Pb, edges with 3 Pb, and corners with 6 Ti (Ti–O–Ti 166°). Through its 6 O, Ti2 shares faces with 3 Pb, edges with 2 Pb, and corners with 2 Pb, 4 Zr and 2 Ti (Ti–O–Ti 166°).", "Another structure of this formula, one from the Materials Project in space group P4mm, lies 10 meV per atom below the crystal. That structure has a formation energy of −2.623 eV per atom and 13.8 Å³ per atom, and is listed with 10 atoms in its primitive cell. On its own mesh of k-points, that structure's gap is 2.8 eV in r²SCAN.", "No moments survive from a start with parallel spins.", "The band gap is direct, at Γ.", "Its band edges weren't searched for again with spin–orbit coupling, so its gap with that may be too wide."]}, "run_times": {"relaxation_and_ground_state": ["The learned potential PET-MAD, first guess at the structure, which DFT may not use (40 atoms): 15 s on 4 vCPUs (Intel Xeon).", "r²SCAN single point, 3 runs (40 atoms): from 21 s to 29 s (both of those: 3×3×3 k-mesh, spin-polarised) on 16 vCPUs (AMD EPYC), summing to 76 s.", "r²SCAN single point (40 atoms, 3×3×3 k-mesh): 31 s on 4 vCPUs (AMD EPYC).", "r²SCAN relaxation, 2 runs (40 atoms, 3×3×3 k-mesh, 6 steps): 25 to 26 s each on 16 vCPUs (AMD EPYC).", "r²SCAN single point with band energies, 2 runs (40 atoms, 3×3×3 k-mesh): 24 s (bands at 22 k-points) and 30 s (bands at 34 k-points) on 16 vCPUs (AMD EPYC).", "r²SCAN+SOC single point with band energies (40 atoms, 3×3×3 k-mesh, bands at 8 k-points): 52 s on 16 vCPUs (AMD EPYC).", "Together these used 65 vCPU-minutes."]}}